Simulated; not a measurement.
{"material": "monolayer SnO on Ag(111)", "family": "contacts to monolayer semiconductors", "design": {"channel": "SnO", "contact": "Ag", "face": null}, "system": "monolayer SnO on Ag(111)", "channel": "SnO", "contact": "Ag", "contact_structure": "fcc", "contact_face": "(111)", "method": "One unstrained sheet on a slab of the contact, relaxed in r²SCAN+rVV10 by our DFT code, with 0.1 eV of Gaussian smearing, from a structure that the learned potential PET-MAD had chosen and relaxed. The free sheet's HSE06 band edges, with spin–orbit shifts from r²SCAN in VASP, are placed by the electrostatic potential at the sheet's innermost atoms. The values are the cells' weighted mean.", "check_against_measurements": {"summary": "Against published spectra of 18 monolayers on clean conductors (such as those of Bruix et al.), hole barriers were 0.20 eV off (root mean square, and 0.64 at worst), and the change from one channel to another 0.13 eV off, while three monolayer transistors' electron barriers (Xing et al. and Liu et al.) were 0.16 to 0.63 eV under the calculated ones. The change from one contact to another is much less sure: in those spectra it was 0.23 eV off, no better than predicting no change (0.20), and in devices, mostly of thicker flakes that were calculated as one sheet, it was 0.34 eV off against 0.42, a gain that rests on one laboratory's series, with only 5 of 14 large calculated changes measured at half their size or more. One more measured contact gave no result, as its relaxation didn't settle. A later comparison, with one spectrum each of MoSSe, WSSe, PtTe₂, phosphorene, arsenene and PbI₂ (such as that of Sakano et al.), was worse: their hole barriers were 0.38 eV off (0.73 for phosphorene), and a change of channel 0.41 eV, against 0.73 for predicting none. Beyond those, only the dichalcogenides of Mo and W, PtSe₂, InSe and GaSe were compared. The other properties, the metallic compounds and most of the other contacts weren't.", "properties": {"electron barrier": {"bar": "missed, with an error of 0.23 eV in a change of contact in spectra, against 0.20 for predicting no change, though it met the bar in devices and, over all the spectra, for a change of channel", "least_change_taken_as_resolved": "0.45 eV"}, "hole barrier": {"bar": "missed, with an error of 0.23 eV in a change of contact in spectra, against 0.20 for predicting no change, though it met the bar in devices and, over all the spectra, for a change of channel", "least_change_taken_as_resolved": "0.45 eV"}}, "failed": {"a barrier's change between two contacts, against spectra": "an error in a change of 0.23 eV, against a bar of 0.40 and 0.20 for predicting no change, though it beat that against devices"}}, "limits": "This is an ideal, clean and static contact to an undoped sheet, unlike a metal that is evaporated straight onto one. The free sheet's edges are moved rigidly, which leaves out the contact's screening of the gap and the mixing of their states. Barriers read from transistors can be far lower. Only pure Fe, Co and Ni have spin, and no charge density wave is looked for, though a contact's free top layer can relax into one. The sheet can shift one thin slab's work function by up to about 0.3 eV.", "caution": "Some of these results are doubtful; see the notes after them.", "definitions": "The electron barrier is the sheet's conduction edge less the Fermi level, and the hole barrier the Fermi level less its valence edge. The spacing is between the two facing planes of atoms. The work of separation parts the two without letting either relax.", "free_sheet": {"structure": "litharge type", "lattice_A": [3.755, 3.755], "ionisation_energy_eV": 6.131, "electron_affinity_eV": 2.143}, "values": {"electron_barrier_eV": 1.351, "hole_barrier_eV": 2.638, "work_function_of_slab_underside_eV": 4.525, "vacuum_level_change_on_adding_sheet_eV": -0.957, "rigid_work_of_separation_J_per_m2": 0.815, "spacing_between_outer_planes_A": 2.531}, "cells": [{"contact_thickness": "4 planes", "contact_strains": [0.0243, -0.0435], "area_A2": 84.59, "weight": 0.5, "values": {"electron_barrier_eV": 1.324, "hole_barrier_eV": 2.664, "work_function_of_slab_underside_eV": 4.525, "vacuum_level_change_on_adding_sheet_eV": -0.98, "rigid_work_of_separation_J_per_m2": 0.772, "spacing_between_outer_planes_A": 2.549}, "largest_force_eV_per_A": 0.012, "structure_from_learned_potential": {"cell_A": [[3.755, 7.51, 0.0], [-7.51, 7.51, 0.0], [0.0, 0.0, 26.086]], "symbols": ["Sn", "Sn", "O", "O", "Sn", "Sn", "O", "O", "Sn", "Sn", "O", "O", "Sn", "Sn", "O", "O", "Sn", "Sn", "O", "O", "Sn", "Sn", "O", "O", "Ag", "Ag", "Ag", "Ag", "Ag", "Ag", "Ag", "Ag", "Ag", "Ag", "Ag", "Ag", "Ag", "Ag", "Ag", "Ag", "Ag", "Ag", "Ag", "Ag", "Ag", "Ag", "Ag", "Ag", "Ag", "Ag", "Ag", "Ag", "Ag", "Ag", "Ag", "Ag", "Ag", "Ag", "Ag", "Ag", "Ag", "Ag", "Ag", "Ag", "Ag", "Ag", "Ag", "Ag", "Ag", "Ag", "Ag", "Ag"], "positions_A": [[-4.718, 14.684, 19.062], [-2.8, 16.502, 16.722], [-4.685, 16.538, 17.835], [-2.814, 14.661, 17.926], [-4.659, 18.405, 19.048], [-2.81, 20.306, 16.706], [-4.654, 20.303, 17.896], [-2.801, 18.402, 17.817], [-4.658, 22.202, 19.06], [-2.808, 24.086, 16.697], [-4.685, 24.079, 17.841], [-2.818, 22.208, 17.827], [-0.933, 10.919, 19.055], [0.971, 12.805, 16.756], [-0.924, 12.795, 17.879], [0.963, 10.914, 17.877], [-0.92, 14.663, 19.086], [0.946, 16.539, 16.719], [-0.928, 16.521, 17.867], [0.967, 14.678, 17.898], [-0.949, 18.411, 19.048], [0.932, 20.314, 16.75], [-0.963, 20.312, 17.883], [0.928, 18.424, 17.863], [-2.251, 12.479, 14.138], [-0.707, 9.968, 14.225], [0.866, 7.454, 14.209], [2.44, 4.969, 14.212], [-3.521, 9.994, 14.185], [-1.949, 7.464, 14.225], [-0.393, 4.954, 14.199], [1.173, 2.484, 14.163], [-4.761, 7.48, 14.208], [-3.205, 4.959, 14.131], [-1.648, 2.46, 14.198], [-0.069, -0.033, 14.221], [-4.589, 5.841, 11.802], [-3.025, 3.338, 11.802], [2.295, 8.344, 11.802], [-3.651, 13.351, 11.802], [-2.086, 10.847, 11.802], [-0.522, 8.344, 11.802], [1.043, 5.841, 11.802], [-4.902, 10.847, 11.802], [-3.338, 8.344, 11.802], [-1.773, 5.841, 11.802], [-0.209, 3.338, 11.802], [-6.154, 8.344, 11.802], [-3.233, 6.675, 9.408], [-1.669, 4.172, 9.408], [-0.104, 1.669, 9.408], [-6.05, 6.675, 9.408], [-0.73, 11.682, 9.408], [0.834, 9.179, 9.408], [2.399, 6.675, 9.408], [-3.546, 11.682, 9.408], [-1.982, 9.179, 9.408], [-0.417, 6.675, 9.408], [1.147, 4.172, 9.408], [-4.798, 9.179, 9.408], [-1.877, 7.51, 7.0], [-0.313, 5.006, 7.0], [1.252, 2.503, 7.0], [-4.694, 7.51, 7.0], [-3.129, 5.006, 7.0], [-1.564, 2.503, 7.0], [3.755, 7.51, 7.0], [-2.19, 12.516, 7.0], [-0.626, 10.013, 7.0], [0.939, 7.51, 7.0], [2.503, 5.006, 7.0], [-3.442, 10.013, 7.0]]}, "structure_after_dft": {"cell_A": [[3.755, 7.51, 0.0], [-7.51, 7.51, 0.0], [0.0, 0.0, 26.086]], "symbols": ["Sn", "Sn", "O", "O", "Sn", "Sn", "O", "O", "Sn", "Sn", "O", "O", "Sn", "Sn", "O", "O", "Sn", "Sn", "O", "O", "Sn", "Sn", "O", "O", "Ag", "Ag", "Ag", "Ag", "Ag", "Ag", "Ag", "Ag", "Ag", "Ag", "Ag", "Ag", "Ag", "Ag", "Ag", "Ag", "Ag", "Ag", "Ag", "Ag", "Ag", "Ag", "Ag", "Ag", "Ag", "Ag", "Ag", "Ag", "Ag", "Ag", "Ag", "Ag", "Ag", "Ag", "Ag", "Ag", "Ag", "Ag", "Ag", "Ag", "Ag", "Ag", "Ag", "Ag", "Ag", "Ag", "Ag", "Ag"], "positions_A": [[-4.696, 14.657, 19.019], [-2.813, 16.533, 16.695], [-4.672, 16.538, 17.873], [-2.798, 14.656, 17.875], [-4.674, 18.427, 19.034], [-2.809, 20.296, 16.658], [-4.691, 20.322, 17.863], [-2.823, 18.437, 17.844], [-4.659, 22.202, 19.008], [-2.782, 24.074, 16.652], [-4.663, 24.057, 17.801], [-2.792, 22.178, 17.808], [-0.911, 10.875, 19.055], [0.934, 12.804, 16.742], [-0.912, 12.785, 17.964], [0.965, 10.903, 17.871], [-0.93, 14.694, 19.07], [0.941, 16.553, 16.681], [-0.952, 16.555, 17.865], [0.938, 14.701, 17.881], [-0.947, 18.425, 19.03], [0.977, 20.285, 16.734], [-0.926, 20.29, 17.833], [0.958, 18.406, 17.9], [-2.245, 12.475, 14.109], [-0.693, 9.991, 14.164], [0.876, 7.478, 14.162], [2.448, 4.956, 14.171], [-3.515, 9.977, 14.136], [-1.919, 7.477, 14.161], [-0.377, 4.962, 14.158], [1.197, 2.457, 14.117], [-4.748, 7.458, 14.143], [-3.187, 4.974, 14.102], [-1.618, 2.472, 14.151], [-0.073, -0.045, 14.163], [-4.589, 5.841, 11.786], [-3.025, 3.338, 11.786], [2.295, 8.344, 11.786], [-3.651, 13.351, 11.786], [-2.086, 10.847, 11.786], [-0.522, 8.344, 11.786], [1.043, 5.841, 11.786], [-4.902, 10.847, 11.786], [-3.338, 8.344, 11.786], [-1.773, 5.841, 11.786], [-0.209, 3.338, 11.786], [-6.154, 8.344, 11.786], [-3.233, 6.675, 9.426], [-1.669, 4.172, 9.426], [-0.104, 1.669, 9.426], [-6.05, 6.675, 9.426], [-0.73, 11.682, 9.426], [0.834, 9.179, 9.426], [2.399, 6.675, 9.426], [-3.546, 11.682, 9.426], [-1.982, 9.179, 9.426], [-0.417, 6.675, 9.426], [1.147, 4.172, 9.426], [-4.798, 9.179, 9.426], [-1.877, 7.51, 7.06], [-0.313, 5.006, 7.06], [1.252, 2.503, 7.06], [-4.694, 7.51, 7.06], [-3.129, 5.006, 7.06], [-1.564, 2.503, 7.06], [3.755, 7.51, 7.06], [-2.19, 12.516, 7.06], [-0.626, 10.013, 7.06], [0.939, 7.51, 7.06], [2.503, 5.006, 7.06], [-3.442, 10.013, 7.06]]}}, {"contact_thickness": "5 planes", "contact_strains": [0.0243, -0.0435], "area_A2": 84.59, "weight": 0.5, "values": {"electron_barrier_eV": 1.377, "hole_barrier_eV": 2.611, "work_function_of_slab_underside_eV": 4.525, "vacuum_level_change_on_adding_sheet_eV": -0.934, "rigid_work_of_separation_J_per_m2": 0.858, "spacing_between_outer_planes_A": 2.513}, "largest_force_eV_per_A": 0.009, "structure_from_learned_potential": {"cell_A": [[3.755, 7.51, 0.0], [-7.51, 7.51, 0.0], [0.0, 0.0, 28.491]], "symbols": ["Sn", "Sn", "O", "O", "Sn", "Sn", "O", "O", "Sn", "Sn", "O", "O", "Sn", "Sn", "O", "O", "Sn", "Sn", "O", "O", "Sn", "Sn", "O", "O", "Ag", "Ag", "Ag", "Ag", "Ag", "Ag", "Ag", "Ag", "Ag", "Ag", "Ag", "Ag", "Ag", "Ag", "Ag", "Ag", "Ag", "Ag", "Ag", "Ag", "Ag", "Ag", "Ag", "Ag", "Ag", "Ag", "Ag", "Ag", "Ag", "Ag", "Ag", "Ag", "Ag", "Ag", "Ag", "Ag", "Ag", "Ag", "Ag", "Ag", "Ag", "Ag", "Ag", "Ag", "Ag", "Ag", "Ag", "Ag", "Ag", "Ag", "Ag", "Ag", "Ag", "Ag", "Ag", "Ag", "Ag", "Ag", "Ag", "Ag"], "positions_A": [[-4.043, 12.158, 21.463], [-2.195, 14.046, 19.103], [-4.072, 14.032, 20.244], [-2.202, 12.164, 20.226], [-4.081, 15.892, 21.461], [-2.176, 17.782, 19.166], [-4.074, 17.771, 20.289], [-2.182, 15.893, 20.289], [-4.07, 19.64, 21.49], [-2.199, 21.509, 19.122], [-4.076, 21.494, 20.266], [-2.178, 19.654, 20.31], [-0.34, 8.362, 21.45], [1.539, 10.267, 19.157], [-0.352, 10.265, 20.293], [1.538, 8.373, 20.265], [-0.353, 12.151, 21.466], [1.563, 13.969, 19.123], [-0.32, 14.01, 20.242], [1.546, 12.13, 20.326], [-0.289, 15.876, 21.453], [1.56, 17.772, 19.107], [-0.285, 17.772, 20.296], [1.566, 15.869, 20.218], [-2.26, 12.467, 16.606], [-0.686, 9.974, 16.617], [0.86, 7.488, 16.588], [2.436, 4.961, 16.631], [-3.519, 9.967, 16.599], [-1.954, 7.489, 16.568], [-0.378, 4.973, 16.617], [1.177, 2.458, 16.538], [-4.775, 7.472, 16.611], [-3.197, 4.972, 16.626], [-1.623, 2.462, 16.547], [-0.08, -0.043, 16.634], [-4.589, 5.841, 14.206], [-3.025, 3.338, 14.206], [2.295, 8.344, 14.206], [-3.651, 13.351, 14.206], [-2.086, 10.847, 14.206], [-0.522, 8.344, 14.206], [1.043, 5.841, 14.206], [-4.902, 10.847, 14.206], [-3.338, 8.344, 14.206], [-1.773, 5.841, 14.206], [-0.209, 3.338, 14.206], [-6.154, 8.344, 14.206], [-3.233, 6.675, 11.808], [-1.669, 4.172, 11.808], [-0.104, 1.669, 11.808], [-6.05, 6.675, 11.808], [-0.73, 11.682, 11.808], [0.834, 9.179, 11.808], [2.399, 6.675, 11.808], [-3.546, 11.682, 11.808], [-1.982, 9.179, 11.808], [-0.417, 6.675, 11.808], [1.147, 4.172, 11.808], [-4.798, 9.179, 11.808], [-1.877, 7.51, 9.407], [-0.313, 5.006, 9.407], [1.252, 2.503, 9.407], [-4.694, 7.51, 9.407], [-3.129, 5.006, 9.407], [-1.564, 2.503, 9.407], [3.755, 7.51, 9.407], [-2.19, 12.516, 9.407], [-0.626, 10.013, 9.407], [0.939, 7.51, 9.407], [2.503, 5.006, 9.407], [-3.442, 10.013, 9.407], [-0.522, 8.344, 7.0], [1.043, 5.841, 7.0], [-4.902, 10.847, 7.0], [-3.338, 8.344, 7.0], [-1.773, 5.841, 7.0], [-0.209, 3.338, 7.0], [-6.154, 8.344, 7.0], [-4.589, 5.841, 7.0], [-3.025, 3.338, 7.0], [2.295, 8.344, 7.0], [-3.651, 13.351, 7.0], [-2.086, 10.847, 7.0]]}, "structure_after_dft": {"cell_A": [[3.755, 7.51, 0.0], [-7.51, 7.51, 0.0], [0.0, 0.0, 28.491]], "symbols": ["Sn", "Sn", "O", "O", "Sn", "Sn", "O", "O", "Sn", "Sn", "O", "O", "Sn", "Sn", "O", "O", "Sn", "Sn", "O", "O", "Sn", "Sn", "O", "O", "Ag", "Ag", "Ag", "Ag", "Ag", "Ag", "Ag", "Ag", "Ag", "Ag", "Ag", "Ag", "Ag", "Ag", "Ag", "Ag", "Ag", "Ag", "Ag", "Ag", "Ag", "Ag", "Ag", "Ag", "Ag", "Ag", "Ag", "Ag", "Ag", "Ag", "Ag", "Ag", "Ag", "Ag", "Ag", "Ag", "Ag", "Ag", "Ag", "Ag", "Ag", "Ag", "Ag", "Ag", "Ag", "Ag", "Ag", "Ag", "Ag", "Ag", "Ag", "Ag", "Ag", "Ag", "Ag", "Ag", "Ag", "Ag", "Ag", "Ag"], "positions_A": [[-4.045, 12.158, 21.389], [-2.181, 14.033, 19.026], [-4.058, 14.02, 20.184], [-2.189, 12.141, 20.186], [-4.066, 15.864, 21.421], [-2.194, 17.777, 19.116], [-4.065, 17.768, 20.31], [-2.182, 15.886, 20.253], [-4.07, 19.664, 21.435], [-2.192, 21.518, 19.041], [-4.084, 21.51, 20.215], [-2.19, 19.663, 20.253], [-0.334, 8.362, 21.396], [1.565, 10.251, 19.109], [-0.327, 10.248, 20.23], [1.56, 8.365, 20.255], [-0.341, 12.134, 21.402], [1.549, 13.983, 19.059], [-0.316, 14.006, 20.233], [1.555, 12.126, 20.262], [-0.302, 15.883, 21.407], [1.56, 17.762, 19.041], [-0.309, 17.776, 20.246], [1.552, 15.882, 20.209], [-2.268, 12.472, 16.574], [-0.688, 9.972, 16.583], [0.837, 7.487, 16.536], [2.444, 4.962, 16.582], [-3.534, 9.969, 16.561], [-1.954, 7.488, 16.518], [-0.384, 4.96, 16.56], [1.166, 2.462, 16.493], [-4.766, 7.479, 16.557], [-3.217, 4.968, 16.58], [-1.624, 2.458, 16.503], [-0.092, -0.029, 16.576], [-4.589, 5.841, 14.183], [-3.025, 3.338, 14.183], [2.295, 8.344, 14.183], [-3.651, 13.351, 14.183], [-2.086, 10.847, 14.183], [-0.522, 8.344, 14.183], [1.043, 5.841, 14.183], [-4.902, 10.847, 14.183], [-3.338, 8.344, 14.183], [-1.773, 5.841, 14.183], [-0.209, 3.338, 14.183], [-6.154, 8.344, 14.183], [-3.233, 6.675, 11.821], [-1.669, 4.172, 11.821], [-0.104, 1.669, 11.821], [-6.05, 6.675, 11.821], [-0.73, 11.682, 11.821], [0.834, 9.179, 11.821], [2.399, 6.675, 11.821], [-3.546, 11.682, 11.821], [-1.982, 9.179, 11.821], [-0.417, 6.675, 11.821], [1.147, 4.172, 11.821], [-4.798, 9.179, 11.821], [-1.877, 7.51, 9.456], [-0.313, 5.006, 9.456], [1.252, 2.503, 9.456], [-4.694, 7.51, 9.456], [-3.129, 5.006, 9.456], [-1.564, 2.503, 9.456], [3.755, 7.51, 9.456], [-2.19, 12.516, 9.456], [-0.626, 10.013, 9.456], [0.939, 7.51, 9.456], [2.503, 5.006, 9.456], [-3.442, 10.013, 9.456], [-0.522, 8.344, 7.089], [1.043, 5.841, 7.089], [-4.902, 10.847, 7.089], [-3.338, 8.344, 7.089], [-1.773, 5.841, 7.089], [-0.209, 3.338, 7.089], [-6.154, 8.344, 7.089], [-4.589, 5.841, 7.089], [-3.025, 3.338, 7.089], [2.295, 8.344, 7.089], [-3.651, 13.351, 7.089], [-2.086, 10.847, 7.089]]}}], "notes_on_the_results": {"notes": ["some of the sheet's atoms lie about a bond's length from the contact's, so mixed states may lie in its gap"]}, "run_times": ["starting structure from the learned potential PET-MAD, 2 runs (72 to 84 atoms): 29 s each on 16 vCPUs (AMD EPYC).", "r²SCAN+rVV10 relaxation in our DFT code, 2 runs (72 to 84 atoms): 272 to 510 s each on 16 vCPUs (AMD EPYC, Intel Xeon).", "r²SCAN+rVV10 single point in our DFT code, 2 runs (72 to 84 atoms): 134 to 198 s each on 60 vCPUs (AMD EPYC).", "r²SCAN+rVV10 single points on the whole and its two parts in our DFT code, 2 runs (72 to 84 atoms): 115 to 146 s each on 16 vCPUs (AMD EPYC)."]}